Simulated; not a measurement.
{"formula": "TlFePaO5", "space_group": "P-1", "property": "orbital make-up of the electronic states", "method": {"name": "r²SCAN+U (U = 2.5 eV on Fe), with Löwdin's projections of the states", "program": "our DFT code", "known_error": "In our tests on eleven compounds of Cr to Ni, VASP's U, which acts on other orbitals than our DFT code's, gave the d states 1 to 9 points more of the valence edge, in one made the lowest empty state another band's, and moved the d states' centre up by up to 0.4 eV and the anion's p down by up to 0.6 in the five where those were compared, while another choice of orbitals often changes a share by 10 to 60% of itself."}, "notes": ["Our DFT code projects the states on free atoms' orbitals, made orthogonal by Löwdin's method, and our own script averages over energy, so counts and shares are approximate.", "A shell's centre is the mean energy of the middle 80% of its filled states, over all its element's atoms, and its marks are the means around their 10% and 90% points. Its count includes its share of the bonds, so a formally empty shell has one too.", "What a shell has below the lowest energy that is counted, as in the 2s bands of N, O and F, is left out, so its count can be short.", "Energies are from the valence-band top, and states are counted down to −12 eV, or −17 for Tl 6s. A shell may have gaps between its marks, so its centre is a mean and needn't be a level. Weight in a distant band can pull a mark far out, and the centre too.", "The U lowers the filled states of the shell that it acts on and raises the empty ones, so these figures depend on its size.", "In reality the 5f states of Pa are much changed by spin–orbit coupling and by correlation, which are left out, so their figures are only a rough guide.", "The shares of the highest filled and the lowest empty state are means over any states that are degenerate with them. Those within 0.3 eV can differ, since a flatter band nearby can outweigh that state.", "The rest of the states lies in shells that aren't named, such as most elements' outer s, or in no orbital, as between the atoms. Most metals' empty p shells aren't projected on, so their neighbours' counts and shares take in part of that weight.", "The d shell of Pa is wide enough to take in part of the neighbours' states, so its weight in the filled states can be too high.", "These states are calculated without spin–orbit coupling, which would split Tl 6p.", "The remaining notes are on the crystal's structure and ground state.", "Few compounds of Pa have been made, so a missing competing phase is likelier than usual.", "In our tests on oxides, the gap in r²SCAN with a U missed measured ones by 0.5 eV on average, and was about as often too wide as too narrow.", "r²SCAN+U can choose the wrong magnetic order, or give one to a crystal that really has none."], "caution": "The crystal's structure or ground state is in some doubt; see the notes after the results.", "structure": {"cell": {"a": 6.017, "b": 6.166, "c": 8.052, "alpha": 106.06, "beta": 102.18, "gamma": 109.03}, "sites": [["Tl", "2i", 0.3361, 0.677, 0.2881], ["Fe", "2i", 0.3136, 0.6893, 0.7424], ["Pa", "1a", 0, 0, 0], ["Pa", "1b", 0, 0, 0.5], ["O", "2i", 0.046, 0.6704, 0.8302], ["O", "2i", 0.0652, 0.9059, 0.2454], ["O", "2i", 0.2749, 0.3779, 0.5912], ["O", "2i", 0.3085, 0.8829, 0.5947], ["O", "2i", 0.384, 0.1979, 0.0744]], "relaxed_in": "r²SCAN+U (U = 2.5 eV on Fe)", "starting_structure": "a calculated one from the Alexandria database"}, "values": {"filled_shells": {"Tl 6s": {"electrons_per_atom": 1.4, "centre_eV": -3.69, "lower_mark_eV": -6.3, "upper_mark_eV": -0.1}, "Tl 6p": {"electrons_per_atom": 0.6, "centre_eV": -3.26, "lower_mark_eV": -4.8, "upper_mark_eV": -1.4}, "Fe 3d": {"electrons_per_atom": 5.7, "centre_eV": -5.66, "lower_mark_eV": -6.7, "upper_mark_eV": -1.8}, "Pa 6d": {"electrons_per_atom": 1.6, "centre_eV": -3.88, "lower_mark_eV": -5.9, "upper_mark_eV": -2.1}, "Pa 5f": {"electrons_per_atom": 1.5, "centre_eV": -2.46, "lower_mark_eV": -4.1, "upper_mark_eV": -1.2}, "O 2p": {"electrons_per_atom": 4.8, "centre_eV": -2.8, "lower_mark_eV": -5.1, "upper_mark_eV": -1.2}}, "shares_within_0.3_eV_of_the_valence_band_top_percent": {"Tl 6s": 42, "O 2p": 38, "Fe 3d": 6, "Pa 5f": 3, "Tl 6p": 3, "Pa 6d": 2, "the rest": 6}, "shares_within_0.3_eV_of_the_conduction_band_bottom_percent": {"Tl 6s": 43, "O 2p": 39, "Pa 5f": 5, "Fe 3d": 4, "Tl 6p": 3, "Pa 6d": 2, "the rest": 5}, "shares_of_the_highest_filled_state_percent": {"Tl 6s": 44, "O 2p": 36, "Fe 3d": 9, "Tl 6p": 3, "Pa 5f": 3, "Pa 6d": 2, "the rest": 4}, "shares_of_the_lowest_empty_state_percent": {"Tl 6s": 39, "O 2p": 37, "Tl 6p": 6, "Pa 5f": 5, "Fe 3d": 3, "Pa 6d": 1, "the rest": 9}}, "ground_state": {"method": "r²SCAN+U", "program": "our DFT code", "energy_above_hull_meV_per_atom": 165, "magnetic_order": "antiferromagnetic"}, "notes_on_the_results": {"notes": ["The remaining notes are on the crystal's structure and ground state.", "The crystal's relaxation began in space group C2/c with 16 atoms in the primitive cell, and didn't keep that symmetry.", "The electrons with a U may settle in several states, and this is the lowest that a search found in this cell."]}, "run_times": {"this_property": ["Our DFT code, r²SCAN+U single point with density of states (32 atoms, 75 k-points, 400-point k-mesh for the density of states, spin-polarised): 16 min on 16 vCPUs (Intel Xeon)."]}}